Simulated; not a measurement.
{"formula": "Na2SrCeTe4", "space_group": "P2/m", "property": "spin–orbit splittings at the band edges", "method": {"name": "r²SCAN with spin–orbit coupling", "program": "dft", "known_error": "In our tests on 11 semiconductors with no atom heavier than tellurium, r²SCAN's split-off energies were typically 5% under the measured ones (in Carrier and Wei, arXiv:cond-mat/0403409), while its gaps are usually too narrow, and its spin splittings have had only one test against measurement (Sakano et al., arXiv:1205.3005)."}, "notes": ["The bands, and so the gap, were made self-consistent with spin–orbit coupling, with no atom moved.", "The crystal has an inversion, which with time reversal keeps every level twofold, so no band's spins are split.", "Coordinates of k are in the reciprocal axes of the conventional cell.", "The remaining notes are on the crystal's structure and ground state.", "r²SCAN leaves the 4f electron of trivalent Ce at the Fermi level, which can make an insulator a metal. A partly filled 4f shell has several states in r²SCAN, and a calculation can end in one that is up to 0.1 eV per atom above the lowest.", "Without spin–orbit coupling, a narrow gap in r²SCAN+rVV10 of a compound of Sb, Te, Hg or Tl can be too wide as well as too narrow.", "With spin–orbit coupling a gap in r²SCAN+rVV10 is usually too narrow, so it needn't be nearer the real one than the gap without."], "caution": "The crystal's structure or ground state is in some doubt; see the notes after the results.", "values": {"r²SCAN_gap_without_the_coupling_eV": 0.58, "r²SCAN_gap_with_the_coupling_eV": 0.38, "valence_top_at": "Γ", "conduction_bottom_at": "zone-boundary point k = (0, 0.5, 0)", "valence_spin_splitting_meV": 0, "valence_spin_splitting_coefficient_α_eV_Å": 0, "conduction_spin_splitting_meV": 0, "conduction_spin_splitting_coefficient_α_eV_Å": 0}, "structure": {"cell": {"a": 7.798, "b": 4.583, "c": 7.937, "beta": 109.47}, "sites": [["Na", "1a", 0, 0, 0], ["Na", "1f", 0, 0.5, 0.5], ["Sr", "1e", 0.5, 0.5, 0], ["Ce", "1g", 0.5, 0, 0.5], ["Te", "2m", 0.2557, 0, 0.7324], ["Te", "2n", 0.2608, 0.5, 0.2689]], "relaxed_in": "r²SCAN+rVV10", "starting_structure": "a calculated one from the Alexandria database"}, "ground_state": {"method": "r²SCAN+rVV10", "program": "dft", "energy_above_hull_meV_per_atom": 49, "magnetic_order": "none"}, "notes_on_the_results": {"notes": ["Without the coupling, neither edge is a threefold level that lies clear of the other bands, so no split-off energy is given.", "The remaining notes are on the crystal's structure and ground state.", "Its Ce comes out tetravalent, with no moment, which is doubtful in a compound without N, O, F or Cl: in our tests Ce was trivalent in all 30 such compounds that had a gap and a measured structure, though most of their formulas ask for that. So the real crystal, if it exists, may have moments on Ce, and then a narrower gap or none, whatever the method's usual error."]}, "run_times": {"this_property": ["r²SCAN single point, 2 runs (8 atoms): 10 s (32 k-points) and 21 s (128 k-points) on 4 vCPUs (Intel Xeon).", "r²SCAN single point with band energies (8 atoms, 96 k-points, bands at 163 k-points): 12 s on 16 vCPUs (Intel Xeon).", "r²SCAN single point with band energies (8 atoms, 96 k-points, bands at 27 k-points): 23 s on 4 vCPUs (Intel Xeon).", "r²SCAN+SOC single point with band energies (8 atoms, 54 k-points, with a search for the band edges over many further k-points): 14 s on 16 vCPUs (Intel Xeon).", "Together these used 11 vCPU-minutes."]}}